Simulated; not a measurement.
{"formula": "Si3N4", "crystal": "β-Si3N4", "space_group": "P6_3/m", "property": "how much a point defect lowers the lattice thermal conductivity", "of": {"defect": "As on Si's site", "site": "6h (0.1754, 0.406, 0.25)", "charge": -3, "unpaired_electrons": 0, "guest's_distance_from_that_site_in_r²SCAN_Å": 1.9, "masses_amu": {"As": 74.9, "Si": 28.1}, "1e20_per_cm3_as_percent_of_the_atoms": 0.1}, "series": ["Defects on Si's site in β-Si3N4, at a charge of −3, as scatterers of heat", "As on Si's site in β-Si3N4, at each charge, as a scatterer of heat", "As on Si's site in different crystals, at a charge of −3, as a scatterer of heat"], "method": {"programs": "VASP 6.6.1 for the forces, phono3py 4.13 for three-phonon scattering and the Boltzmann equation, FourPhonon 1.3 for four-phonon scattering, and our own scripts for the sum over the three lowest branches, isotope scattering (by Tamura's formula), relaxations, force constants and T-matrix", "steps": ["The defect's spin and starting structure were taken from a separate search of ours in VASP, among several structures.", "It was relaxed in r²SCAN in supercells of 84 and 210 sites, and from r²SCAN's structure in HSE06 and in PBEsol in 84, each at that method's own lattice constants, in a uniform background charge. Its distances and stretching constants are given for the large supercell in r²SCAN, and for the small one in the other two.", "In each of those, force constants were calculated for the guest and its first neighbours, and for any far-moved or spin-bearing atoms and their neighbours, by moves of ±0.02 Å, with symmetry used for equivalent atoms. In r²SCAN's small supercell that was done for the nearest 20 atoms, out to about the second neighbours, and every method takes the outer ones' part from there. HSE06 and PBEsol take the change from the small supercell to the large one from r²SCAN. Further out, to about 9 Å, the change in the force constants comes from the defect's strain and the pure crystal's third-order constants.", "Each phonon's rate of scattering is the T-matrix's, which holds to all orders for one defect in an endless crystal (after Mingo and others, 2010). It's averaged over the defect's orientations, multiplied by the concentration, and added to the phonon's other rates. A rate that is given for a frequency is a weighted mean over the phonons within about 12% of it, each scaled to it as the fourth power (or within about 20% and as the square, for the pure crystal's). So near a sharp resonance it can be far from the rate at that very frequency. Mass and bonds interfere, so their separate parts don't add up to the whole. A resonance here is a frequency at which one scattering channel's phase shift rises through an odd multiple of π/2, where that channel scatters as strongly as it can. It may be sharp or very broad, and is counted only if the shift goes on by at least 0.1π before it falls back. The shifts are found with the crystal's spectrum smoothed over about 0.2% of its highest frequency, so a resonance that needs a sharper feature of that spectrum, such as a flat band's edge, isn't counted. In 200 tests on coarser grids of frequencies and wavevectors, 96% gave the same result within 3%. In the others the lowest resonance moved by up to 60%, or was found on only one grid.", "The pure crystal was relaxed in each method, at 0 K and with no thermal expansion. HSE06's was relaxed in r²SCAN with the hybrid's change in the forces and stress added, as found in a supercell of 84 atoms.", "Its harmonic force constants come from moving each atom by ±0.02 Å, in r²SCAN in a supercell of 210 atoms. HSE06's and PBEsol's are those, plus the method's own difference from r²SCAN in 84 atoms. Each supercell has one k-point, away from Γ, and a cutoff of 420 eV. The dipoles' long-range part has VASP's Born charges in PBEsol, and the electronic permittivity in r²SCAN from our DFT code. It's multiplied by 1.01 in HSE06 and 0.93 in PBEsol, as fitted to their distant force constants.", "Its third- and fourth-order constants were fitted to the forces in small, randomly shaken supercells, in r²SCAN and in PBEsol. HSE06 has no fit of its own. It takes r²SCAN's, with the third order multiplied by 1.01, the ratio of the two methods' cubic forces in one shaken supercell.", "The conductivity is the lattice's alone, with three-phonon, four-phonon and natural isotope scattering, and is a mean over directions unless one is named. Relaxation times were summed over a mesh of 1,701 wavevectors, except in the three lowest branches, which our own script summed over 6,000 distinct ones that crowd towards Γ. There the three- and four-phonon rates are interpolated, with the three-phonon ones near Γ calculated on meshes two and four times as fine. For longer waves than were calculated, both are taken to fall as the square of the frequency. What the full solution of the Boltzmann equation adds to the relaxation times' result was taken from a mesh of 275 wavevectors, and the tunnelling between branches was added."], "known_error": "This method missed our pass mark against measurements at 300 K. For 11 impurities that give few free carriers, r²SCAN's added thermal resistivity is typically off by a factor of 1.6, either way, where the mark was 1.5. The worst three are off by 2.5 to 3, and the conductivity itself typically by 22%. Of 21 pairs of their samples that differ clearly, 15 are in the right order. A twelfth impurity gave no result. It's much worse for dopants that give free carriers. For five in Si, 3C-SiC and GaN, the measured added resistivity is typically four times r²SCAN's, and can be far more, probably because the carriers' own scattering is left out. So these values aren't those of a crystal with that many free carriers. The change in the force constants is cut off beyond the nearest atoms, in every method alike. Against r²SCAN's own forces for a frozen sound wave, on ten dopants, that put the bonds' part of the scattering off by about 10% in the middle of the acoustic band, and by a typical factor of 1.5 (2.7 at worst) at the lowest frequencies tested, either way. Against published calculations of 12 defects, r²SCAN's added resistivity is within 40% for nine. For three shallow dopants it's about two to four times smaller than theirs, which we haven't explained."}, "results": {"r²SCAN": {"mean_conductivity_at_300_K_without_free_carriers_W_per_m_K": {"pure": 208, "1e17 per cm³": 207, "1e18 per cm³": 198, "1e19 per cm³": 148, "1e20 per cm³": 67.6, "1e21 per cm³": 28.7}, "defects_per_cm3_that_lower_it_by": {"a tenth": 2.3e+18, "half": 3.2e+19}, "with_1e20_defects_per_cm3": {"fall_at_300_K_percent": 68, "added_thermal_resistivity_at_300_K_m_K_per_kW": 10, "conductivity_at_300_K_with_part_of_the_scattering_W_per_m_K": {"the change of mass alone": 123, "the change of the bonds alone": 82.8}, "other_conductivities_W_per_m_K": {"across c, at 300 K": {"pure": 143, "with_defects": 54.9}, "along c, at 300 K": {"pure": 337, "with_defects": 92.9}, "at 200 K": {"pure": 395, "with_defects": 100}, "at 400 K": {"pure": 137, "with_defects": 53.6}, "at 600 K": {"pure": 80.8, "with_defects": 39.7}, "with boundaries that limit free paths to 20 nm, at 300 K": {"pure": 25.1, "with_defects": 14.8}, "with boundaries that limit free paths to 100 nm, at 300 K": {"pure": 66.8, "with_defects": 24.5}, "with boundaries that limit free paths to 1000 nm, at 300 K": {"pure": 143, "with_defects": 37.1}}, "below_which_half_of_the_heat_is_carried_by_relaxation_times_at_300_K": {"frequency_THz": {"pure": 5.0}, "free_path_nm": {"pure": 260}}, "mean_scattering_rates_of_phonons_at_300_K_per_ns": {"2 THz": {"by_the_defects": 2.0, "by_their_mass_alone": 0.41, "by_their_bonds_alone": 1.1, "in_the_pure_crystal": 5.8}, "3 THz": {"by_the_defects": 170, "by_their_bonds_alone": 13, "in_the_pure_crystal": 13}, "4 THz": {"by_the_defects": 190, "by_their_mass_alone": 10, "by_their_bonds_alone": 45, "in_the_pure_crystal": 17}, "6 THz": {"by_the_defects": 200, "by_their_mass_alone": 95, "by_their_bonds_alone": 200, "in_the_pure_crystal": 37}, "8 THz": {"by_the_defects": 230, "by_their_mass_alone": 79, "by_their_bonds_alone": 220, "in_the_pure_crystal": 52}, "12 THz": {"by_the_defects": 200, "by_their_mass_alone": 52, "by_their_bonds_alone": 210, "in_the_pure_crystal": 86}}}, "lowest_resonance": {"frequency_THz": 3.1}, "the_guest's_neighbours": [{"to": "1 N", "distance_Å": 1.94, "stretching_constant_eV_per_Å2": 12.4}, {"to": "1 N", "distance_Å": 1.96, "stretching_constant_eV_per_Å2": 8.2}, {"to": "1 Si", "distance_Å": 2.39, "stretching_constant_eV_per_Å2": 4.9}, {"to": "1 N", "stretching_constant_eV_per_Å2": 1.7}, {"to": "1 N", "distance_Å": 3.69, "stretching_constant_eV_per_Å2": -0.4}], "Si's_neighbours_in_the_pure_crystal": [{"to": "4 N", "distance_Å": 1.73, "stretching_constant_eV_per_Å2": 15.8}], "principal_stiffnesses_against_moving_that_atom_alone_eV_per_Å2": {"As": [7.9, 15.1, 24.3], "Si in the pure crystal": [33.6, 36.5, 38.8]}}, "HSE06": {"mean_conductivity_at_300_K_without_free_carriers_W_per_m_K": {"pure": 207, "1e17 per cm³": 206, "1e18 per cm³": 197, "1e19 per cm³": 147, "1e20 per cm³": 66.3, "1e21 per cm³": 28.0}, "defects_per_cm3_that_lower_it_by": {"a tenth": 2.2e+18, "half": 3.2e+19}, "with_1e20_defects_per_cm3": {"fall_at_300_K_percent": 68, "added_thermal_resistivity_at_300_K_m_K_per_kW": 10, "conductivity_at_300_K_with_part_of_the_scattering_W_per_m_K": {"the change of mass alone": 123, "the change of the bonds alone": 79.4}, "other_conductivities_W_per_m_K": {"across c, at 300 K": {"pure": 143, "with_defects": 53.8}, "along c, at 300 K": {"pure": 336, "with_defects": 91.3}, "at 200 K": {"pure": 391, "with_defects": 97.2}, "at 400 K": {"pure": 137, "with_defects": 53.0}, "at 600 K": {"pure": 81.0, "with_defects": 39.5}, "with boundaries that limit free paths to 20 nm, at 300 K": {"pure": 25.3, "with_defects": 15.0}, "with boundaries that limit free paths to 100 nm, at 300 K": {"pure": 67.2, "with_defects": 24.6}, "with boundaries that limit free paths to 1000 nm, at 300 K": {"pure": 143, "with_defects": 36.7}}, "below_which_half_of_the_heat_is_carried_by_relaxation_times_at_300_K": {"frequency_THz": {"pure": 5.0}, "free_path_nm": {"pure": 260}}, "mean_scattering_rates_of_phonons_at_300_K_per_ns": {"2 THz": {"by_the_defects": 2.3, "by_their_mass_alone": 0.41, "by_their_bonds_alone": 1.2, "in_the_pure_crystal": 6.0}, "3 THz": {"by_the_defects": 210, "by_their_bonds_alone": 15, "in_the_pure_crystal": 13}, "4 THz": {"by_the_defects": 200, "by_their_mass_alone": 10, "by_their_bonds_alone": 80, "in_the_pure_crystal": 17}, "6 THz": {"by_the_defects": 210, "by_their_mass_alone": 94, "by_their_bonds_alone": 200, "in_the_pure_crystal": 37}, "8 THz": {"by_the_defects": 230, "by_their_mass_alone": 78, "by_their_bonds_alone": 230, "in_the_pure_crystal": 53}, "12 THz": {"by_the_defects": 200, "by_their_mass_alone": 52, "by_their_bonds_alone": 210, "in_the_pure_crystal": 86}}}, "lowest_resonance": {"frequency_THz": 3.0}, "the_guest's_neighbours": [{"to": "1 N", "distance_Å": 1.93, "stretching_constant_eV_per_Å2": 13.2}, {"to": "1 N", "distance_Å": 1.95, "stretching_constant_eV_per_Å2": 8.6}, {"to": "1 Si"}, {"to": "1 N", "stretching_constant_eV_per_Å2": 2.0}, {"to": "1 N", "distance_Å": 3.71, "stretching_constant_eV_per_Å2": -0.4}], "Si's_neighbours_in_the_pure_crystal": [{"to": "4 N", "distance_Å": 1.73, "stretching_constant_eV_per_Å2": 16.1}], "principal_stiffnesses_against_moving_that_atom_alone_eV_per_Å2": {"As": [7.6, 15.7, 25.0], "Si in the pure crystal": [33.9, 37.0, 39.3]}}, "PBEsol": {"mean_conductivity_at_300_K_without_free_carriers_W_per_m_K": {"pure": 165, "1e17 per cm³": 164, "1e18 per cm³": 157, "1e19 per cm³": 119, "1e20 per cm³": 53.2, "1e21 per cm³": 21.8}, "defects_per_cm3_that_lower_it_by": {"a tenth": 2.5e+18, "half": 3.4e+19}, "with_1e20_defects_per_cm3": {"fall_at_300_K_percent": 68, "added_thermal_resistivity_at_300_K_m_K_per_kW": 13, "conductivity_at_300_K_with_part_of_the_scattering_W_per_m_K": {"the change of mass alone": 103, "the change of the bonds alone": 61.1}, "other_conductivities_W_per_m_K": {"across c, at 300 K": {"pure": 113, "with_defects": 42.6}, "along c, at 300 K": {"pure": 267, "with_defects": 74.4}, "at 200 K": {"pure": 306, "with_defects": 74.9}, "at 400 K": {"pure": 110, "with_defects": 43.2}, "at 600 K": {"pure": 65.5, "with_defects": 32.6}, "with boundaries that limit free paths to 20 nm, at 300 K": {"pure": 23.3, "with_defects": 13.9}, "with boundaries that limit free paths to 100 nm, at 300 K": {"pure": 59.0, "with_defects": 22.2}, "with boundaries that limit free paths to 1000 nm, at 300 K": {"pure": 118, "with_defects": 31.9}}, "below_which_half_of_the_heat_is_carried_by_relaxation_times_at_300_K": {"frequency_THz": {"pure": 4.9}, "free_path_nm": {"pure": 210}}, "mean_scattering_rates_of_phonons_at_300_K_per_ns": {"2 THz": {"by_the_defects": 5.4, "by_their_mass_alone": 0.51, "by_their_bonds_alone": 2.2, "in_the_pure_crystal": 7.8}, "3 THz": {"by_the_defects": 140, "by_their_mass_alone": 3.8, "by_their_bonds_alone": 32, "in_the_pure_crystal": 17}, "4 THz": {"by_the_defects": 130, "by_their_mass_alone": 12, "by_their_bonds_alone": 160, "in_the_pure_crystal": 21}, "6 THz": {"by_the_defects": 220, "by_their_mass_alone": 95, "by_their_bonds_alone": 220, "in_the_pure_crystal": 45}, "8 THz": {"by_the_defects": 240, "by_their_mass_alone": 65, "by_their_bonds_alone": 240, "in_the_pure_crystal": 66}, "12 THz": {"by_the_defects": 200, "by_their_mass_alone": 49, "by_their_bonds_alone": 200, "in_the_pure_crystal": 110}}}, "lowest_resonance": {"frequency_THz": 2.7}, "the_guest's_neighbours": [{"to": "1 N", "distance_Å": 1.95, "stretching_constant_eV_per_Å2": 11.6}, {"to": "1 N", "distance_Å": 1.97, "stretching_constant_eV_per_Å2": 7.4}, {"to": "1 Si"}, {"to": "1 N"}, {"to": "1 N", "distance_Å": 3.69, "stretching_constant_eV_per_Å2": -0.3}], "Si's_neighbours_in_the_pure_crystal": [{"to": "4 N", "distance_Å": 1.74, "stretching_constant_eV_per_Å2": 15.6}], "principal_stiffnesses_against_moving_that_atom_alone_eV_per_Å2": {"As": [6.7, 13.9, 22.2], "Si in the pure crystal": [31.8, 35.1, 37.2]}}}, "structure": {"host": {"cell_in_Å": {"r²SCAN": {"a": 7.605, "c": 2.906}, "HSE06": {"a": 7.598, "c": 2.902}, "PBEsol": {"a": 7.626, "c": 2.911}}, "sites_in_r²SCAN": [["Si", "6h", 0.1754, 0.406, 0.25], ["N", "2c", 0.3333, 0.6667, 0.25], ["N", "6h", 0.3303, 0.299, 0.25]], "starting_structure": "a measured one from the Crystallography Open Database"}, "the_guest's_place_in_r²SCAN_as_fractions_of_the_cell": [0.076, 0.129, 0.093], "nearby_atoms_in_r²SCAN_in_Å_from_the_guest_with_x_along_a_and_y_in_the_plane_of_a_and_b": [["As", 0.0, 0.0, 0.0], ["N", 1.46, 1.18, 0.48], ["N", -1.14, 1.19, -1.05], ["Si", 2.08, 0.61, -1.0], ["N", -2.67, -0.64, 0.46], ["Si", -2.6, 0.31, -1.0], ["N", -1.35, 1.44, 2.09], ["Si", 2.15, 0.7, 1.93], ["N", 2.56, -1.1, -1.02], ["Si", -0.3, 1.8, -2.4], ["N", 1.33, 1.18, -2.49], ["Si", 2.4, -2.0, 0.45], ["N", 0.96, -3.02, 0.45], ["Si", -2.54, 0.35, 1.93], ["N", 2.35, -1.06, 1.92], ["N", -1.47, -2.8, -0.99], ["Si", -2.33, -2.34, 0.46]]}, "notes": {"on all the methods": ["These values are for this defect alone, spread at random, with no clusters or precipitates. The higher concentrations may be far more than the crystal can dissolve.", "A charged defect comes with free carriers or with other defects that balance its charge, and their own scattering is left out, as is any heat that carriers conduct. For a shallow dopant, the free carriers can scatter more than the dopant does.", "The charge's pull on the ions is included only within the supercell. In 16 tests in r²SCAN, carrying it on to 11 Å by Coulomb's law typically raised the added resistivity by about 10% (from −4 to +21%), so it's probably a little low here, unless other charges screen that pull. The rates at the lowest frequencies typically rose by half, and at most nearly threefold, while some others fell. In 56 more tests it moved the lowest resonance by over 10% in about a tenth, and at most by a factor of two.", "In r²SCAN the guest has moved 1.9 Å off the site of the Si that it replaces, so it isn't a plain substitution, and is more like an interstitial beside a vacancy.", "Spin–orbit coupling is left out.", "In r²SCAN, the added resistivity at 1e20 per cm³ changes by 1.5% without the finest mesh of wavevectors, by relaxation times, and by under 0.1% if the second neighbours' own force constants come from the strain alone.", "Our conductivity of pure β-Si3N4 is about twice the measured one in r²SCAN and HSE06, and 1.5 times in PBEsol. Li and others (1999) found 69 W/(m K) across c and 180 along it, in single grains of a ceramic, and Tatsumi, Togo and Tanaka (arXiv:1612.08480), who quote that, calculated nearly the same. We haven't explained the gap, though fresh force constants in PBEsol gave our own value again within 5%. So our conductivities, and the shares by which defects lower them, may be much too high.", "The pure crystal's own force constants and scattering rates were calculated once beforehand, in 600 core-hours, which the runs below leave out.", "VASP prints its BRMIX warning once in a charged cell's first, rough run, since that starts from neutral atoms' density. That one is harmless."]}, "run_times": ["r²SCAN relaxation in VASP (84 atoms): 505 s on 16 vCPUs (AMD EPYC).", "r²SCAN force constants in VASP, 3 runs (84 atoms): 1,369 to 1,968 s each on 16 vCPUs (AMD EPYC, Intel Xeon).", "the change in the force constants, and the supercell's stability, 8 runs: 2 to 3 s each on 4 vCPUs (AMD EPYC, Intel Xeon).", "r²SCAN relaxation in VASP (210 atoms): 1,452 s on 32 vCPUs (AMD EPYC).", "r²SCAN force constants in VASP, 5 runs (210 atoms): 1,153 to 1,925 s each on 32 vCPUs (AMD EPYC, Intel Xeon).", "the change in the force constants, matched between the supercells, 3 runs: 2 s each on 4 vCPUs (Intel Xeon).", "the T-matrix, and the Boltzmann equation in phono3py, 3 runs: 156 to 192 s each on 16 vCPUs (AMD EPYC, Intel Xeon).", "the scattering's phase shifts, for any resonances, 3 runs: 71 to 84 s each on 16 vCPUs (AMD EPYC, Intel Xeon).", "HSE06 relaxation in VASP (84 atoms): 593 s on 16 vCPUs (AMD EPYC).", "HSE06 force constants in VASP, 3 runs (84 atoms): 1,375 to 1,493 s each on 16 vCPUs (AMD EPYC).", "PBEsol relaxation in VASP (84 atoms): 136 s on 16 vCPUs (Intel Xeon).", "PBEsol force constants in VASP (84 atoms): 583 s on 16 vCPUs (Intel Xeon)."]}